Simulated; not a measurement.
{"formula": "HfSe2", "space_group": "P-3m1", "property": "point defect", "of": {"defect": "interstitial H"}, "method": {"name": "HSE06 supercell at one k-point, with the atoms relaxed from where r²SCAN+rVV10 left them after a search in PBEsol, and corrected for its size, with r²SCAN+rVV10's changes of energy in a larger supercell of 108 atoms", "program": "VASP 6.6.1, with our DFT code for the band gap and the permittivities, our DFT code for the step to the valence-band top and the gap's change on relaxing, and pydefect 0.10.1 for the correction", "known_error": "Hydrogen's levels were 0.09 eV from measured ones on average in eight semiconductors; those tests had no larger supercell and no relaxation in the hybrid. Any check of this hybrid's levels against measurement, here or in the notes, used r²SCAN's step from the supercell's highest filled level to the valence-band top. None was repeated with the hybrid's own step, which is used here. That step is calculated in our DFT code, and is taken to be the same in VASP. VASP's relaxation of the perfect crystal in the hybrid isn't borne out by our DFT code, in which it raises the energy by 0.3 meV per atom, so its effect on the band edges is unsure."}, "notes": ["Charges from +1 to −1 were calculated, in a supercell of 54 atoms whose images lie 11.3 Å apart. There, at one mean-value k-point, away from Γ, VASP relaxed twelve defect structures with PBEsol, and then, with r²SCAN+rVV10, the best at each charge that the defect held. A relaxation stops, often at its first step in the second functional, once it is predicted to gain under 4 meV more in the first or 8 meV in the second, and that gain is counted. One that runs out of steps may have up to 50 meV left. The size correction (after Kumagai and Oba) uses a static permittivity of 6 to 44 by axis.", "Only the nearest neighbours are listed, so longer bonds may be left out.", "The remaining notes are on the crystal's structure and ground state.", "With spin–orbit coupling a gap in r²SCAN+rVV10 is usually too narrow, so it needn't be nearer the real one than the gap without."], "caution": "The crystal's structure or ground state is in some doubt; see the notes after the results.", "values": {"host_band_gap_eV": 1.18, "stable_charges": [1, -1], "transition_levels": [{"charges": "+1/-1", "above_valence_band_eV": 0.85, "below_conduction_band_eV": 0.33}]}, "structure": {"cell": {"a": 3.752, "c": 6.207}, "sites": [["Hf", "1a", 0, 0, 0], ["Se", "2d", "1/3", "2/3", 0.2511]], "relaxed_in": "r²SCAN+rVV10", "starting_structure": "a calculated one from the Materials Project"}, "ground_state": {"method": "r²SCAN+rVV10", "program": "our DFT code", "energy_above_hull_meV_per_atom": 0, "magnetic_order": "none"}, "notes_on_the_results": {"notes": ["VASP then relaxed the perfect cell and three of the defect's structures in HSE06, on the same lattice but without dispersion forces. The perfect cell's atoms moved by up to 0.01 Å, which gained 0.02 eV, and the defect's structures were given the same moves beforehand. The valence-band top is the perfect cell's highest level, moved by HSE06's own step from its k-point to the true top. The gap of 1.18 eV is HSE06's by our DFT code on r²SCAN's structure, plus the 0.02 eV by which relaxing widened it in the crystal's own cell. These values leave out spin–orbit coupling, which narrows the ground state's gap by 0.18 eV. The step from the perfect cell's highest filled level to the valence-band top is 0.29 eV, by two HSE06 runs in our DFT code: the relaxed perfect supercell at its one k-point, and the crystal's own cell on a k-mesh, with its atoms given that part of the supercell's moves which keeps the crystal's symmetry. Having only one k-point shifts that level, usually downwards through the exact exchange, and counting the step from it cancels that error.", "With r²SCAN+rVV10, VASP also relaxed the states that are stable or nearly so in a larger supercell, of 108 atoms whose images lie 14.4 Å apart, and corrected them likewise. That changed their energies by +0.01 eV at +1, 0.00 eV at 0 and −0.08 eV at −1. HSE06 wasn't run in that cell, and its energies at those charges are given the same changes.", "As the Fermi level rises through the gap, the defect's charge goes from +1 to −1. (+1/−1) lies 0.85 eV above the valence-band top and 0.33 eV below the conduction-band bottom. It takes more than one electron at once (negative U), and there the charge 0 lies 0.32 eV higher by a hydrogen-like estimate.", "Counting from the valence-band top, the study from r²SCAN+rVV10's energies, in HSE06's gap of 1.16 eV on r²SCAN's structure, has (+1/−1) at 0.76 eV.", "At a charge of +1, it has 1 Se at 1.47 Å. At a charge of −1, it has 3 Hf at 2.04 Å and 1 Se at 2.41 Å.", "The defect's own relaxation in HSE06 gained 0.01 eV at +1, 0.01 eV at 0 and 0.00 eV at −1.", "From H₂ gas at 1000 K and 1 bar, whatever else that would form, H⁺ costs 0.84 eV with the Fermi level at the valence-band top.", "The remaining notes are on the crystal's structure and ground state.", "At its size, the gap in r²SCAN+rVV10 is typically 20 to 40% too narrow, by our tests, and can be under half the real one."]}, "run_times": {"this_property": ["Our DFT code, r²SCAN single point, 2 runs (3 atoms): 5 s (144 k-points) and 8 s (600 k-points) on 4 vCPUs (AMD EPYC).", "Our DFT code, r²SCAN single point with band energies, 4 runs (3 atoms): from 5 s (320 k-points, bands at 15 k-points) to 7 s (320 k-points, bands at 207 k-points) on 4 vCPUs (AMD EPYC), summing to 23 s.", "Our DFT code, HSE06 single point with band energies (3 atoms, 243 k-points, bands at 4 k-points): 40 s on 16 vCPUs (AMD EPYC).", "Our DFT code, r²SCAN DFPT Γ-point phonons, permittivity and Born charges with their ground state (3 atoms, 243 k-points, 1,125-point k-mesh for the density and further k-points of its own for the field's response): 58 s on 4 vCPUs (AMD EPYC).", "pydefect, finite-size charge corrections, 16 runs: 2 to 4 s each on 4 vCPUs, summing to 42 s.", "Our DFT code, HSE06 single point of the perfect supercell for the step to the valence-band top (54 atoms, 1 k-point): 33 s on 16 vCPUs (Intel Xeon).", "Our DFT code, HSE06 single point with band edges, on the relaxed atoms, for the step to the valence-band top (3 atoms, 256 k-points): 12 s on 16 vCPUs (Intel Xeon).", "Our DFT code, HSE06 single point with band edges for the step to the valence-band top (3 atoms, 256 k-points): 10 s on 16 vCPUs (Intel Xeon).", "Its runs, timed or not, include those on the perfect crystal, and the semilocal search for the defect's structures."]}}